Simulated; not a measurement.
{"formula": "GaNb4Se8", "space_group": "F-43m", "property": "magnetic moments under pressure", "method": {"name": "r²SCAN, from cells of slightly less and more volume with the shape and atoms relaxed, at 0 K", "program": "dft", "known_error": "In our tests of r²SCAN on three strongly magnetic metals, the net moment's fall with pressure was within 12% of the measured one in two of them, but three times too small in YFe₂, and in 29 crystals whose d ln m/d ln V was 1 or more, another meta-GGA found no magnetic order in half, and typically differed by a factor of two in the rest."}, "caution": "Some of these results are doubtful; see the notes after them.", "values": {"log_moment_slope_with_log_volume": 9.29, "hydrostatic_bulk_modulus_GPa": 73.1}, "structure": {"cell": {"a": 10.492}, "sites": [["Ga", "4a", 0, 0, 0], ["Nb", "16e", 0.3973, 0.3973, 0.3973], ["Se", "16e", 0.134, 0.134, 0.134], ["Se", "16e", 0.6343, 0.6343, 0.6343]], "relaxed_in": "r²SCAN", "starting_structure": "a measured one from the Crystallography Open Database"}, "ground_state": {"method": "r²SCAN", "program": "dft", "energy_above_hull_meV_per_atom": 10, "magnetic_order": "ferromagnetic", "kind_of_order_is_decided_in_this_method": false}, "notes_on_the_results": {"notes": ["With 2% less and more volume (steps of 0.02 in ln V), and the shape and atoms relaxed, in the same magnetic order, the pressure changes by +1.54 and −1.38 GPa, which is a bulk modulus of 73.1 GPa.", "The integral of the spin density's size, which is 0.07 μB per atom, changes by −18.03% when squeezed and by +19.12% when stretched, so d ln m/d ln V is 9.29. The net moment changes by −0.131 and +0.137 μB per formula unit.", "A small strain leads to a lower energy, so the structure may be unstable, and these results are for it with its symmetry kept.", "The remaining notes are on the crystal's structure and ground state.", "The magnetic order is undecided, since the lowest states are too close to rank with confidence. DFT often gives a metal weak moments that the real one lacks, so this one's may not be real."]}, "run_times": {"this_property": ["r²SCAN relaxation in a fixed cell, 3 runs (13 atoms, 7×7×7 k-mesh, spin-polarised): from 37 s (3 steps) to 48 s (4 steps) on 16 vCPUs (AMD EPYC), summing to 2.1 min."]}}